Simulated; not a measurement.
{"formula": "C5H9BCl3CuNO3", "space_group": "Cc", "property": "band gap", "method": {"name": "HSE06, without phonons or spin–orbit coupling", "program": "dft", "known_error": "In our tests on nine magnetic oxides of copper, HSE06's gap was always wider than the measured one, by 1.4 eV on average."}, "notes": ["Whether the gap is direct is judged in the zone of the magnetic cell, which is twice as large as the crystal's primitive cell and folds its bands.", "Excitations within a partly filled d shell can absorb light far below this gap.", "The remaining notes are on the crystal's structure and ground state.", "r²SCAN binds monovalent Cu in oxides too weakly against divalent Cu and the metal, by about 0.1 eV for each Cu atom in our test against measurement. So it makes Cu₂O unstable against CuO and Cu, though the real one is stable. r²SCAN binds monovalent Cu in halides too weakly against divalent Cu and the metal, by 0.3 to 0.5 eV for each Cu atom in our tests against measurement. So it makes the real CuCl, CuBr and CuI unstable, and halides with less Cu too stable.", "r²SCAN+rVV10 can choose the wrong magnetic order, or give one to a crystal that really has none."], "structure": {"cell": {"a": 13.728, "b": 3.734, "c": 19.885, "beta": 97.37}, "sites": [["N", "4a", -0.0014, 0.0686, 0.0009], ["H", "4a", 0.0275, 0.4242, 0.2314], ["H", "4a", 0.04, 0.1109, 0.0471], ["H", "4a", 0.116, 0.1784, 0.4662], ["H", "4a", 0.1584, 0.3911, 0.8141], ["H", "4a", 0.2739, 0.2725, 0.4227], ["H", "4a", 0.3491, 0.4488, 0.8284], ["H", "4a", 0.3782, 0.1962, 0.536], ["H", "4a", 0.3959, 0.355, 0.7092], ["H", "4a", 0.3945, 0.3642, 0.1504], ["Cu", "4a", 0.2162, 0.4235, 0.6508], ["B", "4a", 0.0409, 0.3326, 0.3314], ["C", "4a", 0.0407, 0.0948, 0.4521], ["C", "4a", 0.3494, 0.3617, 0.4302], ["C", "4a", 0.3921, 0.4801, 0.8778], ["C", "4a", 0.405, 0.319, 0.4925], ["C", "4a", 0.4891, 0.3548, 0.8883], ["O", "4a", 0.1287, 0.4918, 0.3507], ["O", "4a", 0.3614, 0.4257, 0.665], ["O", "4a", 0.4924, 0.1746, 0.7673], ["Cl", "4a", 0.0498, 0.4215, 0.6322], ["Cl", "4a", 0.2216, 0.0547, 0.7425], ["Cl", "4a", 0.2281, 0.1977, 0.0626]], "relaxed_in": "r²SCAN+rVV10", "starting_structure": "a measured one from the Crystallography Open Database"}, "values": {"band_gap_eV": 3.37, "gap_type": "indirect", "least_direct_gap_eV": 3.42, "sizes_of_the_largest_moments_within_atomic_spheres_μB": {"Cu": 0.7}}, "ground_state": {"method": "r²SCAN+rVV10", "program": "dft", "energy_above_hull_meV_per_atom": 155, "band_gap_eV": 1.45, "magnetic_order": "antiferromagnetic"}, "run_times": {"this_property": ["HSE06 single point with band energies (92 atoms, 10 k-points, bands at 8 k-points, spin-polarised): 6.7 min on 32 vCPUs (Intel Xeon)."]}}